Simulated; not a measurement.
{"film": "Ni", "face": "Ni(111)", "precursor": "Ni(Me-amd)2", "co_reactants": ["CH3CH2I", "H2"], "abbreviations": {"HMe-amd": "N,N'-dimethylacetamidine, C4H10N2", "Me-amd": "N,N'-dimethylacetamidinate, C4H9N2"}, "about": "A calculated cycle of thermal atomic layer deposition (ALD), in growth on one face of the film itself, so it says nothing of nucleation on another material. Its values are calculated, and use a measurement only where they say so. The precursor and the process may never have been tried, and volatility wasn't calculated. * marks an adsorbed species, (g) a gas and (s) a solid. Formulas show which atoms are joined, and no multiple bonds.", "caveat": "In rev-vdW-DF2's tests of this slab with Cl, CO and an adatom, a finer k-mesh than the energies' moved an energy of adsorption by up to 0.01 eV (0.8%), a wider cell (where the site was the same) by 0.007 eV (0.4%), and more held layers by 0.01 eV (0.6%), where the percentages are of those energies' mean size. r²SCAN+rVV10 makes the clean slab a stronger magnet than rev-vdW-DF2 does (0.81 μB an atom against 0.65), and can stand apart on it: counted from CH₄ and H₂, it puts a C atom 0.48 eV higher, against at most 0.13 on the pure metals without spin.", "series": ["Thermal ALD on Ni(111) with CH3CH2I and then H2, in which the metal's precursor changes", "Thermal ALD on Ni(111) from Ni(Me-amd)2, in which the co-reactant changes", "Thermal ALD from Ni(Me-amd)2 and CH3CH2I and then H2, in which the film or its face changes"], "conditions": "Ni(Me-amd)2 at 10 Pa for 2 s, then CH3CH2I at 100 Pa for 10 s, then H2 at 100 Pa for 10 s, each followed by 5 s in vacuum.", "method": {"slab": "The slab was cut from the crystal at rev-vdW-DF2's lattice (a = 3.497 Å), and is 6.1 Å thick, with its lowest 50% of atoms held. It's a magnet in rev-vdW-DF2, with up to 0.7 μB on an atom, and the learned potentials that proposed its structures take no spin.", "dft": "Plane-wave PAW DFT in our DFT code. Each adsorbed fragment and each step was calculated alone on a slab about 11 to 14 Å wide. Learned potentials proposed poses and paths, and rev-vdW-DF2 gave the structures and the adsorbates' harmonic vibrations. r²SCAN+rVV10, optB88-vdW and RPBE are single points on those. optB88-vdW is close kin to rev-vdW-DF2, so their agreement shows little. RPBE has no dispersion, and can leave a molecule unbound on those structures, which acts as a false barrier to its landing, so its kinetics means little for bulky precursors.", "network": "The steps were listed by rule: the loss of each ligand, the scissions of small fragments, chosen transfers of H and of ligands, and the ways to volatile products. A step outside that list may be faster. A metal complex or silane that any of our cycles doses is taken only in the pose in which it lands, even where a step makes it on the face. Some have a form that is lower by 0.2 to about 2 eV, so such a step can be far too slow. A larger ligand breaks down only by the one or two routes that a rough search with the learned potential PET-MAD found easiest, and takes H in one order. That choice matters: for one Ru precursor, adding other cycles' carbon fragments cut the growth 7 to 600 times, and the precursor's own deposition thousands of times.", "rates": "Harmonic transition-state theory, on the adsorbates' own modes less a saddle's lowest, with those under 50 cm⁻¹ raised to that, and ideal gases with their full entropy. There's no tunnelling, and equivalent paths count once. Diffusion and a molecule's landing in its adsorbed state are assumed to have no barrier. An atom joins or leaves a solid, with no barrier, as a bare adatom. On a flat face a lone one usually lies well above the solid, so the last ligand may leave more easily at a real step or island. A metal atom can also do so with one of the face's O, as at a kink, and in a further run with one halogen. Either can give etching, which may or may not be real. Where DFT's layers of a compound film's own elements, or of Al or Zn, gather into islands, atoms also pass straight between those and the solids, which can speed etching as well as growth, though a step's values are a lone adatom's. Other atoms first have to leave theirs.", "simulation": "Our own mean-field rate equations, with 15 sites a nm² and nothing fitted to measurements, ran from the clean face for up to 100 cycles. Residues can go on building up for thousands, so even a growth that isn't marked as still changing may later fall, or stop. By-products never return, one with a metal, Si or B but no C or H leaves no faster than its vapour pressure in that functional allows (where it isn't also a reactant, and the calculated solids and 100 Pa of O2 can make it up; RPBE's is often many powers of ten above the others', and can give false etching), and the face keeps its structure. In a cycle, residues stay on top and block the face, and a solid that their chemical potentials favour is only noted. The precursor was also run by itself, on the steps that all its cycles on this face share, and once more with its metal's carbides, nitrides, oxides and phosphides free to grow and one atomic layer of the film within reach. Any carbon of its own can also become graphite, with no barrier, in a third such run, and in no other. In those three its own O, and its N except on a nitride, are crowded as its other fragments are. No other solid has a surface of its own, so the model can miss the growth of an oxide that ends a real window. The cycles ended sooner only where they repeated exactly, or were very slow to integrate. Any others are marked as still changing if their deposit varied by over 5% plus 0.005 atoms a nm² in the last 30, unless they swing. A swing's mean can depend on the time steps. Bare foreign adatoms that are under 1e-20 a site name no solid, unless the face also holds islands of them, or bare carbon chains.", "crowding": "A fragment's binding weakens as in DFT's layers of it, or of one with the same two or more atoms other than H, and steeply beyond the densest, which a small cell can make too sharp for a large ligand. Any other, and NH3, is raised by the layer's spreading pressure times its van der Waals footprint, and if it's volatile by at most its binding. Any attraction in DFT's layers is left out, unless single atoms gather into islands. A gas with a calculated vapour pressure counts as volatile above 1e-4 Pa, a sharp switch that can itself start or stop the growth. Only this cycle's own layers lend their curves, so another cycle on this face may crowd the same fragment differently. A molecule that may lie on top of the layer takes almost no room, so one that evaporates slowly can pile up past a layer. A metal complex's saddle is raised as its reactants are, and any other by the mean of its two sides. There are no hydrogen bonds between unlike species, so NH3 and H2O are hindered too much. In 5678 of our rev-vdW-DF2 calculations of a fragment or a saddle in a layer of another, made after this rule was chosen, the mean rise was 0.52 eV, and 0.80 eV by this rule, whose mean error was 0.50 eV (77% of the rises' mean size). 40% of those layers were of O, CO, Cl or F, and 75% on pure metals. A full layer can jam, since a step's products need their whole size in it, which can give a false lack of growth. Growth can be very sensitive to those sizes: making one residue 7% smaller cut one cycle's a hundredfold, and giving fragments that differ only in H their own sizes, in place of one, moved some onsets by over 200 K, in several functionals alike. The model also assumes that H crowds only H, that bare metal atoms crowd only each other, that a co-reactant's own O, N, halogen, Si, B, Al or Zn species crowd only each other (but for O beside a halide or oxide precursor), and that all the rest crowd each other. In DFT's layers those groups do crowd each other. The assumption stands in for a real layer's defects and for reactions on top of it, so the groups' amounts can add up to more than a real face holds. One further run has a single group. Where a layer was calculated in two cells, and its lone fragment binds more strongly in the wider one than in the narrower, that gain is left out, as is any smaller repulsion."}, "checks_against_measurements": ["This model missed our pass mark against published processes (70% of each outcome right, and temperatures within 50 K, better than guessing their median and 75% in order). So did an earlier version, whose cases guided its changes. It ran at its own doses, on flat faces, and is fitted to no case, but wasn't built blind to any. Growth counted, self-limited or not, at any temperature that the paper tried, unless one foreign solid stayed favoured. The figures are rev-vdW-DF2's. Its new cases are too few for a pass. Of 6 processes that grew the metal, it grew it in 3, but all of those are just old cases with one more dose. In 6 that grew an oxide or a nitride, it grew no metal, but nothing else either. For 7 precursors, its temperatures of decomposition were a mean 219 K from the published ones (42% of the absolute temperature; +162 K with its sign), or 120 K (23%; +40 K) if their carbon can become graphite, against 85 K for guessing their median. Many of the published ones are only upper bounds, and one is disputed. On the old cases, which are no test of the changes, it grew the metal in 19 of the 24 that did (RPBE in 4, and rev-vdW-DF2 in 2 if every adsorbate crowds every other), and wrongly in 3 of the 11 that didn't. It was off by 78 K (16%; +58 K) in 18 lowest reported temperatures of growth, against 47 K for guessing, and by 267 K (50%; +255 K) in 8 of decomposition, or 126 K (24%; +37 K) with graphite, against 86 K. Temperatures outside 50 to 650 °C count as those ends, and without graphite 9 of the 15 precursors didn't decompose below 650 °C. Most of the processes that grew the metal burn the ligands of Ru, Rh or Ir, and none confirms the model's growth from a chloride, or of a silicide or an aluminide.", "The model also missed our pass mark on published processes for Co, Cu, Ni, Pt, W and four nitrides, with no silicide or aluminide among them. They were listed beforehand, but the model was then changed after runs on closely related cycles, and a few weren't calculated. In rev-vdW-DF2 it grew the metal in 13 of 15 that did (7 if every adsorbate crowds every other, and 4 in RPBE), though two of those were only a Cu precursor's own decomposition. The count stayed at 13 until more of nitrogen's steps were added, which made it 14, but that came after these results had been seen, so the gain is no test. It grew the metal in just 2 of 12 more that had been set aside as poorer tests. It grew a conducting nitride in 2 of 10 that did, and only from 450 °C. Of 28 that gave an oxide, another nitride or nothing, it wrongly grew the conductor in 11 (4 with that crowding), and nothing in 14. With O₂ or O₃ as the only co-reactant, all 12 processes of Co, Cu, Ni and W really gave oxides, but it gave the metal in 7. It was off by a mean 122 K (23% of the absolute temperature; +89 K with its sign) in 11 lowest reported temperatures of growth, most of all on the nitrides, against 79 K for guessing their median. In 11 temperatures of decomposition, many only bounds and none on Cu or Ni, it was off by 264 K (51%; +264 K), or 135 K (26%; +84 K) with graphite, against 66 K. Those figures count as 650 °C the 2 that didn't grow below that, and the 7 that didn't decompose (1 with graphite).", "Against the tabulated enthalpies of 26 whole reactions of 12 precursors (halides, carbonyls and RuO₄), for each molecule of precursor, the mean absolute error was 1.57 eV (47% of the mean size) in rev-vdW-DF2, 1.59 (47%) in r²SCAN+rVV10, 1.94 (57%) in optB88-vdW and 1.76 (52%) in RPBE. Every one was too far uphill in every method, so the methods' spread doesn't show this error. VASP repeated three of them in all but RPBE, and was a further 0.05 to 0.36 eV uphill (2% to 13% of the error). In rev-vdW-DF2, 93 differences between them of over 0.3 eV (5.1 on average) were 15% off, and 95% had the right sign. So rev-vdW-DF2 missed our pass mark (0.5 eV and 15%). For 3 that burn two precursors' ligands, the mean absolute error was 5.53 eV (8.9% of the mean size) in rev-vdW-DF2, 4.46 (7.1%) in r²SCAN+rVV10, 5.67 (9.1%) in optB88-vdW and 4.88 (7.8%) in RPBE. So rev-vdW-DF2 missed our pass mark (the same).", "Against 15 barriers of small molecules on Ru, Rh, Ir and NiAl, derived from measurements (three are those of functionals that match molecular beams, one of them RPBE), the mean absolute error was 0.41 eV (46% of the mean size) in rev-vdW-DF2, 0.50 (55%) in r²SCAN+rVV10, 0.35 (39%) in optB88-vdW and 0.16 (18%) in RPBE. On average rev-vdW-DF2 put the 7 from the gas 0.56 eV (77%) too low, the 5 splittings on the surface 0.29 eV (31%) too low and the 3 recombinations 0.28 eV (22%) too high. In rev-vdW-DF2, 29 differences between them of over 0.2 eV (0.87 on average) were 58% off, and 86% had the right sign. So rev-vdW-DF2 missed our pass mark (0.2 eV and 25%, with differences under 50% off and 85% right in sign). RPBE met it. Trends between faces are barely tested. No measured case had a halogen, a precursor or a large ligand, or was on Mo or a silicide.", "Against 9 binding energies of H, O and small molecules on Ru, Rh and Ir, derived from measurements, the mean absolute error was 0.33 eV (29% of the mean size) in rev-vdW-DF2, 0.49 (43%) in r²SCAN+rVV10, 0.33 (29%) in optB88-vdW and 0.29 (25%) in RPBE. In rev-vdW-DF2, all of them were too strong. RPBE's error is mostly that of NH₃ and two alkanes, which it binds too weakly or not at all. In rev-vdW-DF2, 7 differences between them of over 0.2 eV (0.61 on average) were 25% off, and 100% had the right sign. So rev-vdW-DF2 missed our pass mark (0.2 eV and 25%, with differences under 50% off and 85% right in sign). Trends between faces are barely tested. No measured case had a halogen, a precursor or a large ligand, or was on Mo or a compound."], "this_network": {"fragments": 73, "steps": {"with a saddle": 98, "with an estimated top": 3, "dropped, since a fragment of theirs falls apart by itself": 3, "left out for want of a value": 1}, "layers": 13, "left_out": ["NH3* + I* → NH2* + HI*"]}, "how_steps_are_given": "Each functional's list is the reaction energy and the barrier (electronic, in eV), and log10 of the rate constant per second at 200, 300 and 400 °C. All are for the bare face, and count from reactants that lie apart, so crowding changes them. A rate is the constant times each reactant's coverage, and a landing's is for one site at its dose's pressure. The bonds and the prefactor are rev-vdW-DF2's, and the prefactor goes with the electronic barrier at 300 °C. The lists of fastest steps rank only scissions, chosen transfers and desorption, and not additions or most other reverse steps, which may be faster.", "cycle": {"simulation": "rev-vdW-DF2's at 350 °C", "outcome": "self-limited growth", "its last cycle's balance for each Ni atom, to two figures, without traces but with side reactions, which an endless supply of gas can make huge": "Ni(Me-amd)2(g) + 0.91 CH3CH2I(g) → Ni(s) + 1.9 C2H4(g) + 0.059 C2H2(g) + 4 HCN(g) + 1.5 H2(g) + 0.43 I2(g) + 2 CH4(g) + 0.051 HI(g)", "doubt": "For its gases to leave at 350 °C, the model's crowding has to weaken their binding: I2's by at least 2.0 eV. On a real face they may stay, or react in another way.", "route": "One closed route along that cycle's net flows, for one unit of Ni. Others run beside it, so its net reaction needn't be the balance. On balance this route takes up no CH3CH2I and H2.", "net": {"reaction": "Ni(Me-amd)2(g) → Ni(s) + 1/2 C2H4(g) + 4 HCN(g) + 3 CH4(g)", "electronic energy, and free energy at 200, 300 and 400 °C with each gas at 1 bar, in eV": {"rev-vdW-DF2": [3.58, -1.58, -2.53, -3.48], "r²SCAN+rVV10": [3.96, -1.21, -2.16, -3.1], "optB88-vdW": [3.34, -1.83, -2.78, -3.72], "RPBE": [1.92, -3.24, -4.19, -5.13]}, "agreement": "The functionals agree on the sign at 300 °C, where they differ by up to 2.03 eV, or 70% of its mean size.", "by_other_methods": {"about": "Enthalpy at 298 K, partly from measurement. The gases and the solid's free atoms are in each method, in Gaussians, with rev-vdW-DF2's vibrations. The atoms condense by their elements' measured enthalpies of sublimation (CRC Handbook, 2000), and a compound forms from its elements in rev-vdW-DF2. It has no spin–orbit coupling, whose lowering of a heavy atom would put deposition further downhill. No rate or simulation uses it. Against the tabulated enthalpies of 12 reductions of gaseous halides and oxides by H₂, the mean absolute error was 0.46 eV (20% of the mean size) in ωB97M-V, 0.55 (23%) in ωB97M(2) and 0.35 (15%) in CCSD(T). So ωB97M-V missed our pass mark (0.5 eV and 15%). On the 26 reactions by which the slabs' methods were checked, the mean absolute error was 0.72 eV (21% of the mean size) in ωB97M-V, 0.85 (25%) in ωB97M(2) and 0.32 (9.4%) in CCSD(T). On the 3 that burn ligands, the mean absolute error was 1.68 eV (2.7% of the mean size) in ωB97M-V, 1.68 (2.7%) in ωB97M(2) and 0.32 (2.1%) in CCSD(T) (on the 1 that gave a value). No scored case had Rh or Ir. The double hybrid ωB97M(2) can break down on Ni and Co complexes: it gives 4.0 eV for Ni(CO)4 → Ni + 4 CO, over twice CCSD(T)'s 1.9. No scored case had Co.", "enthalpy_at_25_°C_eV": {"CCSD(T)": 2.11, "ωB97M-V": 2.04, "ωB97M(2)": 2.64}}}, "doses": [{"dose": "Ni(Me-amd)2", "sum": "Ni(Me-amd)2(g) → Ni(s) + 4 HCN(g) + 7 H2(g) + 2 C2*", "steps": [{"step": "Ni(Me-amd)2(g) → Ni(Me-amd)2*", "rev-vdW-DF2": [-3.37, 0.0, 3.7, 3.7, 3.7], "r²SCAN+rVV10": [-3.81, 0.0, 3.7, 3.7, 3.7], "optB88-vdW": [-3.37, 0.0, 3.7, 3.7, 3.7], "RPBE": [-11.0, -10.4, -9.9]}, {"step": "Ni(Me-amd)2* → Ni(CH3NC(CH3)NCH2)(Me-amd)* + H*", "rev-vdW-DF2": [-0.22, 0.6, 8.1, 9.0, 9.6], "r²SCAN+rVV10": [-0.15, 0.65, 7.5, 8.5, 9.2], "optB88-vdW": [-0.14, 0.7, 7.0, 8.1, 8.9], "RPBE": [-0.05, 0.75, 6.5, 7.7, 8.5], "bonds_at_the_saddle": "C–H 1.52 Å", "log10_prefactor": 14.3}, {"step": "Ni(CH3NC(CH3)NCH2)(Me-amd)* → Ni(Me-amd)* + CH3NC(CH3)NCH2*", "note": "Its top is the highest of several saddles.", "rev-vdW-DF2": [0.31, 0.99, 4.6, 6.4, 7.7], "r²SCAN+rVV10": [0.08, 0.76, 7.0, 8.5, 9.5], "optB88-vdW": [0.18, 0.97, 4.9, 6.7, 7.9], "RPBE": [-0.65, 0.55, 9.3, 10.3, 11.1], "bonds_at_the_saddle": "Ni–N 2.63 Å", "log10_prefactor": 15.2}, {"step": "Ni(Me-amd)* → Ni* + Me-amd*", "rev-vdW-DF2": [0.19, 0.41, 8.8, 9.5, 10.0], "r²SCAN+rVV10": [0.18, 7.7, 8.6, 9.3], "optB88-vdW": [0.21, 0.4, 8.9, 9.6, 10.1], "RPBE": [0.19, 0.33, 9.6, 10.2, 10.6], "bonds_at_the_saddle": "Ni–N 3.47 Å", "log10_prefactor": 13.1}, {"step": "Me-amd* → CH3NC(CH3)NCH2* + H*", "rev-vdW-DF2": [-0.19, 0.55, 8.7, 9.5, 10.1], "r²SCAN+rVV10": [-0.1, 0.64, 7.8, 8.7, 9.4], "optB88-vdW": [-0.12, 0.65, 7.6, 8.6, 9.3], "RPBE": [-0.04, 0.69, 7.3, 8.3, 9.1], "bonds_at_the_saddle": "C–H 1.52 Å", "log10_prefactor": 14.4}, {"step": "CH3NC(CH3)NCH2* → CH3NC(CH3)NCH* + H*", "times": "2", "rev-vdW-DF2": [-0.09, 0.57, 8.6, 9.4, 10.0], "r²SCAN+rVV10": [-0.03, 0.6, 8.2, 9.1, 9.8], "optB88-vdW": [0.01, 0.68, 7.4, 8.5, 9.2], "RPBE": [0.04, 0.68, 7.4, 8.5, 9.2], "bonds_at_the_saddle": "C–H 1.62 Å", "log10_prefactor": 14.4}, {"step": "CH3NC(CH3)NCH* → CH3NC(CH3)NC* + H*", "times": "2", "rev-vdW-DF2": [-0.38, 0.49, 9.2, 9.9, 10.4], "r²SCAN+rVV10": [-0.22, 0.64, 7.6, 8.6, 9.3], "optB88-vdW": [-0.38, 0.5, 9.0, 9.8, 10.3], "RPBE": [-0.53, 0.31, 11.1, 11.5, 11.7], "bonds_at_the_saddle": "C–H 1.45 Å", "log10_prefactor": 14.2}, {"step": "CH3NC(CH3)NC* → CH2NC(CH3)NC* + H*", "times": "2", "rev-vdW-DF2": [0.06, 0.78, 5.8, 6.9, 7.8], "r²SCAN+rVV10": [0.16, 0.83, 5.2, 6.5, 7.4], "optB88-vdW": [0.13, 0.89, 4.6, 6.0, 6.9], "RPBE": [0.33, 1.03, 3.2, 4.8, 5.9], "bonds_at_the_saddle": "C–H 1.54 Å", "log10_prefactor": 13.8}, {"step": "CH2NC(CH3)NC* → CHNC(CH3)NC* + H*", "times": "2", "rev-vdW-DF2": [-0.18, 0.5, 9.0, 9.7, 10.2], "r²SCAN+rVV10": [-0.24, 0.44, 9.7, 10.3, 10.7], "optB88-vdW": [-0.07, 0.62, 7.7, 8.7, 9.4], "RPBE": [-0.06, 0.67, 7.2, 8.3, 9.0], "bonds_at_the_saddle": "C–H 1.64 Å", "log10_prefactor": 14.1}, {"step": "CHNC(CH3)NC* → CNC(CH3)NC* + H*", "times": "2", "rev-vdW-DF2": [-0.72, 0.18, 13.0, 13.1, 13.1], "r²SCAN+rVV10": [-0.7, 0.17, 13.0, 13.1, 13.1], "optB88-vdW": [-0.7, 0.22, 12.5, 12.8, 12.9], "RPBE": [-0.85, 0.03, 13.0, 13.1, 13.1], "bonds_at_the_saddle": "C–H 1.44 Å", "log10_prefactor": 14.6}, {"step": "CNC(CH3)NC* → CNC(CH2)NC* + H*", "times": "2", "rev-vdW-DF2": [0.64, 1.73, -4.0, -1.2, 0.9], "r²SCAN+rVV10": [0.63, 1.79, -4.7, -1.7, 0.4], "optB88-vdW": [0.65, 1.74, -4.2, -1.3, 0.8], "RPBE": [0.76, 2.08, -7.8, -4.3, -1.8], "bonds_at_the_saddle": "C–H 1.83 Å", "log10_prefactor": 14.0}, {"step": "CNC(CH2)NC* → CH2CNC* + CN*", "times": "2", "rev-vdW-DF2": [0.76, 1.44, -1.5, 1.1, 2.8], "r²SCAN+rVV10": [0.4, 1.38, -0.8, 1.6, 3.3], "optB88-vdW": [0.84, 1.5, -2.1, 0.6, 2.4], "RPBE": [1.3, 1.95, -6.9, -3.4, -0.9], "bonds_at_the_saddle": "C–N 1.92 Å", "log10_prefactor": 13.8}, {"step": "CH2CNC* → CH2C* + CN*", "times": "2", "rev-vdW-DF2": [-0.59, 0.42, 9.3, 10.0, 10.6], "r²SCAN+rVV10": [-0.79, 0.41, 9.4, 10.2, 10.7], "optB88-vdW": [-0.61, 0.4, 9.5, 10.2, 10.7], "RPBE": [-0.59, 0.4, 9.5, 10.3, 10.8], "bonds_at_the_saddle": "N–C 1.84 Å", "log10_prefactor": 13.7}, {"step": "CH2C* → CHC* + H*", "times": "2", "rev-vdW-DF2": [-0.03, 0.84, 5.4, 6.7, 7.6], "r²SCAN+rVV10": [-0.11, 0.75, 6.3, 7.5, 8.3], "optB88-vdW": [0.08, 0.96, 4.1, 5.6, 6.7], "RPBE": [0.16, 1.01, 3.6, 5.2, 6.4], "bonds_at_the_saddle": "C–H 1.34 Å", "log10_prefactor": 14.1}, {"step": "CHC* → C2* + H*", "times": "2", "rev-vdW-DF2": [1.3, 1.0, 3.1, 4.7], "r²SCAN+rVV10": [0.42, 1.28, 1.2, 3.3, 4.8], "optB88-vdW": [0.53, 1.35, 0.4, 2.6, 4.2], "RPBE": [0.57, 1.35, 0.4, 2.7, 4.3], "bonds_at_the_saddle": "C–H 1.46 Å", "log10_prefactor": 14.5}, {"step": "CN* + H* → HCN*", "times": "4", "rev-vdW-DF2": [-0.07, 1.0, 3.3, 5.2, 6.5], "r²SCAN+rVV10": [0.06, 1.1, 2.3, 4.3, 5.7], "optB88-vdW": [-0.07, 1.02, 3.1, 5.0, 6.3], "RPBE": [-0.09, 1.0, 3.3, 5.2, 6.5], "bonds_at_the_saddle": "C–H 1.66 Å", "log10_prefactor": 13.9}, {"step": "HCN* → HCN(g)", "times": "4", "rev-vdW-DF2": [1.7, 1.7, -0.9, 2.2, 4.3], "r²SCAN+rVV10": [1.92, 1.92, -3.2, 0.3, 2.7], "optB88-vdW": [1.55, 1.55, 0.7, 3.5, 5.4], "RPBE": [0.83, 0.83, 8.3, 9.8, 10.8], "log10_prefactor": 17.1}, {"step": "2 H* → H2*, with no saddle by assumption", "times": "7", "note": "Many starts of H2* fell apart as they relaxed on the learned potential PET-MAD, so the simulation lets it split and rejoin with no saddle, beside any path that has one. DFT didn't test that.", "reaction_energy_eV": {"rev-vdW-DF2": 0.82, "r²SCAN+rVV10": 0.85, "optB88-vdW": 0.79, "RPBE": 0.76}}, {"step": "H2* → H2(g)", "times": "7", "rev-vdW-DF2": [0.26, 0.26, 11.8, 12.2, 12.4], "r²SCAN+rVV10": [0.35, 0.35, 10.9, 11.4, 11.7], "optB88-vdW": [0.2, 0.2, 12.5, 12.7, 12.9], "RPBE": [0.0, 0.0, 13.0, 13.1, 13.1], "log10_prefactor": 14.4}, {"step": "Ni* → Ni(s)", "reaction_energy_eV": {"rev-vdW-DF2": -1.17, "r²SCAN+rVV10": -1.26, "optB88-vdW": -1.11, "RPBE": -1.05}}]}, {"dose": "H2", "sum": "7 H2(g) + 2 C2* → 1/2 C2H4(g) + 3 CH4(g)", "steps": [{"step": "H2(g) → H2*", "times": "7", "rev-vdW-DF2": [-0.26, 0.0, 5.8, 5.7, 5.7], "r²SCAN+rVV10": [-0.35, 0.0, 5.8, 5.7, 5.7], "optB88-vdW": [-0.2, 0.0, 5.8, 5.7, 5.7], "RPBE": [0.0, 0.0, 4.2, 4.4, 4.5]}, {"step": "H2* → 2 H*, with no saddle by assumption", "times": "7", "note": "Many starts of H2* fell apart as they relaxed on the learned potential PET-MAD, so the simulation lets it split and rejoin with no saddle, beside any path that has one. DFT didn't test that.", "reaction_energy_eV": {"rev-vdW-DF2": -0.82, "r²SCAN+rVV10": -0.85, "optB88-vdW": -0.79, "RPBE": -0.76}}, {"step": "C2* + H* → CHC*", "times": "2", "rev-vdW-DF2": [0.79, 5.5, 6.9, 7.9], "r²SCAN+rVV10": [-0.42, 0.86, 4.7, 6.3, 7.4], "optB88-vdW": [-0.53, 0.82, 5.1, 6.6, 7.6], "RPBE": [-0.57, 0.78, 5.6, 7.0, 7.9], "bonds_at_the_saddle": "C–H 1.46 Å", "log10_prefactor": 13.8}, {"step": "CHC* + H* → C2H2*", "times": "2", "rev-vdW-DF2": [-0.31, 0.82, 5.1, 6.6, 7.7], "r²SCAN+rVV10": [0.84, 4.9, 6.5, 7.6], "optB88-vdW": [-0.34, 0.83, 4.9, 6.5, 7.6], "RPBE": [-0.39, 0.85, 4.8, 6.3, 7.5], "bonds_at_the_saddle": "C–H 1.77 Å", "log10_prefactor": 13.8}, {"step": "C2H2* + H* → CH2CH*", "times": "1/2", "rev-vdW-DF2": [0.68, 0.93, 3.0, 4.7, 6.0], "r²SCAN+rVV10": [0.66, 0.91, 3.1, 4.8, 6.0], "optB88-vdW": [0.59, 0.93, 3.0, 4.7, 6.0], "RPBE": [0.53, 0.88, 3.4, 5.1, 6.3], "bonds_at_the_saddle": "C–H 1.27 Å", "log10_prefactor": 12.9}, {"step": "CH2CH* + H* → C2H4*", "times": "1/2", "rev-vdW-DF2": [-0.02, 0.58, 7.2, 8.3, 9.1], "r²SCAN+rVV10": [-0.04, 0.58, 7.2, 8.4, 9.1], "optB88-vdW": [-0.08, 0.58, 7.1, 8.3, 9.1], "RPBE": [-0.13, 0.57, 7.3, 8.4, 9.2], "bonds_at_the_saddle": "C–H 1.75 Å", "log10_prefactor": 13.4}, {"step": "C2H4* → C2H4(g)", "times": "1/2", "rev-vdW-DF2": [1.1, 1.1, 5.0, 7.0, 8.3], "r²SCAN+rVV10": [1.29, 1.29, 3.0, 5.3, 6.9], "optB88-vdW": [1.01, 1.01, 5.9, 7.8, 9.0], "RPBE": [0.24, 0.24, 13.0, 13.1, 13.1], "log10_prefactor": 16.7}, {"step": "C2H2* → 2 CH*", "times": "3/2", "rev-vdW-DF2": [0.32, 1.07, 2.0, 4.0, 5.3], "r²SCAN+rVV10": [0.52, 1.18, 0.8, 2.9, 4.4], "optB88-vdW": [0.28, 1.07, 2.0, 4.0, 5.3], "RPBE": [0.31, 1.09, 1.8, 3.8, 5.2], "bonds_at_the_saddle": "C–C 1.90 Å", "log10_prefactor": 13.3}, {"step": "CH* + H* → CH2*", "times": "3", "rev-vdW-DF2": [0.38, 0.66, 6.4, 7.7, 8.6], "r²SCAN+rVV10": [0.65, 6.6, 7.9, 8.7], "optB88-vdW": [0.36, 0.67, 6.3, 7.6, 8.5], "RPBE": [0.33, 0.65, 6.6, 7.9, 8.7], "bonds_at_the_saddle": "C–H 1.67 Å", "log10_prefactor": 13.6}, {"step": "CH2* + H* → CH3*", "times": "3", "rev-vdW-DF2": [-0.02, 0.63, 6.8, 8.0, 8.9], "r²SCAN+rVV10": [-0.12, 0.62, 6.9, 8.1, 8.9], "optB88-vdW": [-0.07, 0.63, 6.8, 8.0, 8.9], "RPBE": [-0.12, 0.61, 7.0, 8.2, 9.0], "bonds_at_the_saddle": "C–H 1.74 Å", "log10_prefactor": 13.5}, {"step": "CH3* + H* → CH4*", "times": "3", "rev-vdW-DF2": [0.14, 0.92, 4.3, 6.1, 7.4], "r²SCAN+rVV10": [0.25, 1.09, 2.4, 4.6, 6.1], "optB88-vdW": [-0.02, 0.85, 5.0, 6.7, 7.9], "RPBE": [-0.42, 0.72, 6.4, 7.8, 8.9], "bonds_at_the_saddle": "C–H 1.56 Å", "log10_prefactor": 14.1}, {"step": "CH4* → CH4(g)", "times": "3", "rev-vdW-DF2": [0.13, 0.13, 11.5, 11.5, 11.5], "r²SCAN+rVV10": [0.16, 0.16, 11.1, 11.2, 11.3], "optB88-vdW": [0.17, 0.17, 11.0, 11.1, 11.2], "RPBE": [-0.08, 0.0, 13.0, 13.1, 13.0], "log10_prefactor": 12.7}]}]}, "competing_reactions": {"fastest_steps_of_each_reactant_and_ligand": {"Ni(Me-amd)2*": [{"step": "Ni(Me-amd)2* → Ni(CH3NC(CH3)NCH2)(Me-amd)* + H*", "values": "as above"}, {"step": "Ni(Me-amd)2* → Ni(Me-amd)* + Me-amd*", "rev-vdW-DF2": [0.27, 0.94, 5.5, 7.3, 8.5], "r²SCAN+rVV10": [0.03, 0.78, 7.2, 8.7, 9.7], "optB88-vdW": [0.16, 0.85, 6.5, 8.1, 9.2], "RPBE": [-0.67, 0.32, 12.1, 12.7, 13.1], "bonds_at_the_saddle": "Ni–N 2.97 Å", "log10_prefactor": 15.6}, {"step": "Ni(Me-amd)2* + H* → Ni(Me-amd)* + HMe-amd*", "note": "Its top is the highest of several saddles.", "rev-vdW-DF2": [0.55, 1.54, -0.5, 2.4, 4.4], "r²SCAN+rVV10": [0.49, 1.59, -1.0, 2.0, 4.0], "optB88-vdW": [0.45, 1.5, -0.1, 2.7, 4.7], "RPBE": [-0.2, 1.07, 4.5, 6.5, 7.9], "bonds_at_the_saddle": "Ni–N 1.96 Å, N–H 1.43 Å", "log10_prefactor": 15.9}, {"step": "Ni(Me-amd)2* → Ni(Me-amd)2(g)", "rev-vdW-DF2": [3.37, 3.37, -11.2, -5.0, -0.6], "r²SCAN+rVV10": [3.81, 3.81, -15.9, -8.9, -4.0], "optB88-vdW": [3.37, 3.37, -11.2, -5.0, -0.7], "RPBE": [0.0, 13.0, 13.1, 13.1], "log10_prefactor": 24.6}], "CH3CH2I*": [{"step": "CH3CH2I* → CH3CH* + H* + I*", "note": "Its top isn't a converged saddle, but is held where a learned potential's was. In DFT further bonds parted beyond its top. No minimum was found for CH3CHI*, whose pieces stand for it.", "rev-vdW-DF2": [-1.4, 8.9, 9.4, 9.7], "r²SCAN+rVV10": [-1.62, 0.25, 9.3, 9.7, 9.9], "optB88-vdW": [-1.26, 0.33, 8.5, 9.0, 9.4], "RPBE": [-0.99, 6.5, 7.4, 8.0], "log10_prefactor": 11.9}, {"step": "CH3CH2I* → C2H5* + I*", "note": "Its top isn't a converged saddle, but is held where a learned potential's was.", "rev-vdW-DF2": [-1.13, 7.9, 8.8, 9.4], "r²SCAN+rVV10": [-1.47, 0.41, 9.0, 9.6, 10.1], "optB88-vdW": [-1.04, 0.54, 7.6, 8.5, 9.1], "RPBE": [-0.8, 0.75, 5.4, 6.7, 7.6], "log10_prefactor": 13.2}, {"step": "CH3CH2I* → CH3CH2I(g)", "rev-vdW-DF2": [1.1, 1.1, 4.9, 6.8, 8.1], "r²SCAN+rVV10": [1.18, 1.18, 4.0, 6.1, 7.5], "optB88-vdW": [1.11, 1.11, 4.8, 6.7, 8.0], "RPBE": [0.15, 0.15, 13.0, 13.1, 13.1], "log10_prefactor": 16.5}], "H2*": [{"step": "H2* → 2 H*", "rev-vdW-DF2": [-0.82, 0.07, 13.0, 13.1, 13.1], "r²SCAN+rVV10": [-0.85, 0.07, 13.0, 13.1, 13.1], "optB88-vdW": [-0.79, 0.1, 12.8, 12.9, 12.9], "RPBE": [-0.76, 0.09, 12.9, 13.0, 13.0], "bonds_at_the_saddle": "H–H 1.13 Å", "log10_prefactor": 13.7}, {"step": "H2* → H2(g)", "values": "as above"}], "Me-amd*": [{"step": "Me-amd* → CH3NC(CH3)NCH2* + H*", "values": "as above"}]}, "the_precursor_alone": {"about": "One dose and purge of the precursor on the clean face at 400 °C, in rev-vdW-DF2's simulation.", "gases_given_off_less_taken_up_per_nm2": {"H2(g)": 17, "HCN(g)": 9.5, "Ni(Me-amd)2(g)": -2.4, "C2H2(g)": 0.02}, "left_on_each_nm2": {"C2*": 4.7, "C*": 0.093}, "one_of_its_routes": "Ni(Me-amd)2(g) → Ni(s) + 4 HCN(g) + 7 H2(g) + 2 C2*", "steps": [{"step": "Ni(Me-amd)2(g) → Ni(Me-amd)2*", "values": "as above"}, {"step": "Ni(Me-amd)2* → Ni(CH3NC(CH3)NCH2)(Me-amd)* + H*", "values": "as above"}, {"step": "Ni(CH3NC(CH3)NCH2)(Me-amd)* → Ni(Me-amd)* + CH3NC(CH3)NCH2*", "values": "as above"}, {"step": "Ni(Me-amd)* → Ni* + Me-amd*", "values": "as above"}, {"step": "Me-amd* → CH3NC(CH3)NCH2* + H*", "values": "as above"}, {"step": "CH3NC(CH3)NCH2* → CH3NC(CH3)NCH* + H*", "times": "2", "values": "as above"}, {"step": "CH3NC(CH3)NCH* → CH3NC(CH3)NC* + H*", "times": "2", "values": "as above"}, {"step": "CH3NC(CH3)NC* → CH2NC(CH3)NC* + H*", "times": "2", "values": "as above"}, {"step": "CH2NC(CH3)NC* → CHNC(CH3)NC* + H*", "times": "2", "values": "as above"}, {"step": "CHNC(CH3)NC* → CNC(CH3)NC* + H*", "times": "2", "values": "as above"}, {"step": "CNC(CH3)NC* → CNC(CH2)NC* + H*", "times": "2", "values": "as above"}, {"step": "CNC(CH2)NC* → CH2CNC* + CN*", "times": "2", "values": "as above"}, {"step": "CH2CNC* → CH2C* + CN*", "times": "2", "values": "as above"}, {"step": "CH2C* → CHC* + H*", "times": "2", "values": "as above"}, {"step": "CHC* → C2* + H*", "times": "2", "values": "as above"}, {"step": "CN* + H* → HCN*", "times": "4", "values": "as above"}, {"step": "HCN* → HCN(g)", "times": "4", "values": "as above"}, {"step": "2 H* → H2*, with no saddle by assumption", "times": "7", "values": "as above"}, {"step": "H2* → H2(g)", "times": "7", "values": "as above"}, {"step": "Ni* → Ni(s)", "values": "as above"}]}, "by_thermodynamics": {"about": "Each reactant's most favourable overall reaction by itself or with the film, whatever its rate, among the calculated solids and this network's gases, by rev-vdW-DF2's free energy at 300 °C.", "Ni(Me-amd)2": {"reaction": "Ni(Me-amd)2(g) → Ni(s) + 7/2 C(s) + 2 N2(g) + 9/2 CH4(g)", "electronic energy, and free energy at 200, 300 and 400 °C with each gas at 1 bar, in eV": {"rev-vdW-DF2": [-3.62, -7.42, -8.11, -8.79], "r²SCAN+rVV10": [-3.66, -7.45, -8.15, -8.83], "optB88-vdW": [-3.75, -7.54, -8.24, -8.92], "RPBE": [-4.39, -8.19, -8.88, -9.56]}, "agreement": "The functionals agree on the sign at 300 °C, where they differ by up to 0.77 eV, or 9% of its mean size."}, "CH3CH2I": {"reaction": "1/2 Ni(s) + CH3CH2I(g) → 1/2 NiI2(s) + 3/4 C(s) + 5/4 CH4(g)", "electronic energy, and free energy at 200, 300 and 400 °C with each gas at 1 bar, in eV": {"rev-vdW-DF2": [-1.06, -1.09, -1.09, -1.08], "r²SCAN+rVV10": [-1.4, -1.42, -1.42, -1.42], "optB88-vdW": [-1.18, -1.21, -1.21, -1.2], "RPBE": [-0.65, -0.67, -0.67, -0.67]}, "agreement": "The functionals agree on the sign at 300 °C, where they differ by up to 0.75 eV, or 68% of its mean size."}, "H2": "none"}, "decomposition_in_the_gas": {"method": "Single points in Gaussian bases in our DFT code, on PBE0-D3(BJ) structures, for the single steps that a search with the learned potential OrbMol-v2 found likeliest. Saddles have transition-state theory's rates, and bonds that break without one a ceiling, from rejoining at every collision. The rates are for 10 Pa of the vapour in 100 Pa of N2, and are forward ones alone, so less is lost where the products rejoin. Surfaces, chains and routes of several steps aren't counted, and can be far faster. Against 5 measured rates of silanes' and aluminium alkyls' eliminations at high pressure, the rates were off by a mean factor of 18.1 in ωB97M-V, 19.8 in PBE0-D3(BJ) and 86.0 in r²SCAN-D4. As free-energy barriers, in ωB97M-V, 8 differences between them of over 0.2 eV (0.68 on average) were 29% off, and 100% had the right sign. So ωB97M-V missed our pass mark (tenfold, with differences under 50% off and 85% right in sign). No transition metal's rate was checked, nor the slowing at low pressure. These rates aren't in the simulation.", "Ni(Me-amd)2": {"fastest_at_400_°C": "Ni(Me-amd)2 → NiH(Me-amd) + CH3NC(CH3)NCH2", "doubts": ["Some of these results are doubtful; see the notes after them."], "log10 of a ceiling on the calculated channels' forward rate per second at 200, 300 and 400 °C": {"ωB97M-V": [-7.4, -2.3, 1.3], "PBE0-D3(BJ)": [-8.8, -3.4, 0.4], "r²SCAN-D4": [-7.5, -3.5, -0.3], "ωB97M(2)": [-10.5, -4.7, -1.8], "CCSD(T)": [-9.3, -5.1, -1.8]}, "notes_on_the_results": {"doubts": ["The fastest channel, Ni(Me-amd)2 → NiH(Me-amd) + CH3NC(CH3)NCH2, needs a change of spin, so its real rate may be lower by many powers of ten.", "ωB97M-V's energy of Ni(Me-amd)2 → NiH(Me-amd) + CH3NC(CH3)NCH2 is 43 kJ/mol below CCSD(T)'s 326 (both electronic), so the main value is unsure.", "The energy of Ni(Me-amd)2 → NiH(Me-amd) + CH3NC(CH3)NCH2 by ωB97M(2) lies 43 kJ/mol outside the other functionals' 283 to 305 (all electronic). Either side may be wrong."]}}, "CH3CH2I": {"fastest_at_400_°C": "CH3CH2I → C2H5 + I", "log10 of a ceiling on the calculated channels' forward rate per second at 200, 300 and 400 °C": {"ωB97M-V": [-9.1, -5.1, -2.4], "PBE0-D3(BJ)": [-9.4, -5.3, -2.5], "r²SCAN-D4": [-8.0, -4.2, -1.5], "ωB97M(2)": [-10.2, -6.0, -3.1], "CCSD(T)": [-10.0, -5.8, -3.0]}}, "H2": {"fastest_at_400_°C": "H2 → 2 H", "log10 of a ceiling on the calculated channels' forward rate per second at 200, 300 and 400 °C": {"ωB97M-V": [-39.8, -31.6, -25.8], "PBE0-D3(BJ)": [-38.0, -30.1, -24.5], "r²SCAN-D4": [-39.4, -31.3, -25.6], "ωB97M(2)": [-39.8, -31.6, -25.8], "CCSD(T)": [-40.2, -31.9, -26.1]}}}}, "simulated_growth": {"about": "Simulated every 25 °C. Growth is the metal's atoms a nm² in the last cycle, and counts from 0.15. It's unlimited, as in chemical vapour deposition, if it's over 30 or if a dose of the precursor by itself still deposits over a quarter as much after 200 to 1,900 s of it, on the shared steps, which lack any traps or routes that this cycle's add. That deposit may then still be changing, by tenfold or more. What one reactant deposits otherwise is named at about that share, and etching is a net loss of the metal. Such rates assume an endless supply of gas. Self-limited growth needn't be saturated, since the cycle may clear the residues that stop a reactant by itself. A window is where growth is self-limited, the metal's share of the deposit is within 9 at.% of the film's, the precursor doesn't go on depositing with its residues, and no foreign solid is named. One is named only if it's favoured at the end of every dose (in unlimited growth, of the precursor's), among the elements and the incomplete set of compounds, nearly all binary, that were calculated. The face also has to hold over one atom a nm² of each of its foreign elements, even if only in whole ligands, so a solid may be favoured within a window too. Of several, the one that gains most for each of its atoms is named, though another may be more stable. All four functionals put every checked deposition from a halide, a carbonyl or RuO4 too far uphill, by about half of its enthalpy's mean size, so a lack of growth, or etching, may be false even where they agree.", "doubt": "The precursor's carbon has no sink in the model's main runs, so any that stays shuts the face, and limits the growth by assumption. A lack of deposition by the precursor alone, or a window's upper end, is therefore no sign that it's stable. In the other limit, if its carbon can also become graphite with no barrier, which may be too easy, the precursor alone first goes on depositing at 300 °C in rev-vdW-DF2. Only bare C atoms and chains become graphite, so any other fragments can jam the face, and delay that by over 100 K.", "rev-vdW-DF2": {"outcomes": {"50 to 75 °C": "no growth of Ni", "100 to 200 °C": "no growth of Ni, with solid C favoured", "225 to 250 °C": "no growth of Ni", "275 to 650 °C": "self-limited growth"}, "°C": [100, 150, 200, 250, 300, 350, 400], "Ni in a cycle": [0, 0, 0, 0.019, 1.0, 1.9, 2.4], "Ni from the precursor alone, with no sink for its carbon": [0, 0, 0, 0, 0, 0, 0], "Ni from the precursor alone, if its residues can form solids, and its carbon graphite, with no barrier": [0, 0, 0, 0.014, 0.46, 2.5, 13], "C left in broken ligands by its first dose": [12, 12, 12, 12, 11, 7.5, 9.5], "at_250_°C_where_the_cycles_give_no_growth": {"left_on_each_nm2": {"I*": 4.8, "CNC(CH3)NC*": 3.0}, "most_limiting_step": "CNC(CH2)NC* → CH2CNC* + CN*, in the dose and purge of H2. Its barrier on the bare face is 1.44 eV. Made ten times faster both ways, it raises the growth a few cycles later from 0.019 to 0.089, the most of 32 tried that pile up no residue. Over the last 20 of 200 more cycles the mean growth is 0.09 with that haste, and 0.019 without."}}, "r²SCAN+rVV10": {"outcomes": {"50 to 100 °C": "no growth of Ni", "125 to 150 °C": "no growth of Ni, with solid C favoured", "175 to 275 °C": "no growth of Ni", "300 to 650 °C": "self-limited growth"}, "°C": [100, 150, 200, 250, 300, 350, 400], "Ni in a cycle": [0, 0, 0, 0.0078, 0.58, 1.7, 2.3], "Ni from the precursor alone, with no sink for its carbon": [0, 0, 0, 0, 0, 0, 0], "Ni from the precursor alone, if its residues can form solids, and its carbon graphite, with no barrier": [0, 0, 0, 0.0083, 0.18, 1.8, 8.4], "C left in broken ligands by its first dose": [15, 15, 15, 14, 12, 9.0, 9.4], "at_275_°C_where_the_cycles_give_no_growth": {"left_on_each_nm2": {"I*": 4.8, "CNC(CH3)NC*": 3.1}, "most_limiting_step": "CNC(CH3)NC* → CNC(CH2)NC* + H*, in the dose and purge of CH3CH2I. Its barrier on the bare face is 1.79 eV. Made ten times faster both ways, it raises the growth a few cycles later from 0.13 to 0.46, the most of 34 tried that pile up no residue. Over the last 20 of 200 more cycles the mean growth is 0.46 with that haste, and 0.13 without."}}, "optB88-vdW": {"outcomes": {"50 to 75 °C": "no growth of Ni", "100 to 225 °C": "no growth of Ni, with solid C favoured", "250 to 275 °C": "no growth of Ni", "300 to 650 °C": "self-limited growth"}, "°C": [100, 150, 200, 250, 300, 350, 400], "Ni in a cycle": [0, 0, 0, 0, 0.76, 1.7, 2.4], "Ni from the precursor alone, with no sink for its carbon": [0, 0, 0, 0, 0.017, 0, 0], "Ni from the precursor alone, if its residues can form solids, and its carbon graphite, with no barrier": [0, 0, 0, 0.0057, 0.35, 2.0, 8.5], "C left in broken ligands by its first dose": [12, 12, 12, 12, 11, 7.1, 9.4], "at_275_°C_where_the_cycles_give_no_growth": {"left_on_each_nm2": {"I*": 4.7, "CNC(CH3)NC*": 2.7, "CN*": 0.16, "CNC(CH2)NC*": 0.076}, "most_limiting_step": "CNC(CH2)NC* → CH2CNC* + CN*, in the dose and purge of CH3CH2I. Its barrier on the bare face is 1.50 eV. Made ten times faster both ways, it raises the growth a few cycles later from 0.1 to 0.35, the most of 31 tried that pile up no residue. Over the last 20 of 200 more cycles the mean growth is 0.35 with that haste, and 0.1 without."}}, "RPBE": {"outcomes": {"50 to 650 °C": "no growth of Ni"}, "°C": [100, 150, 200, 250, 300, 350, 400], "Ni in a cycle": [0, 0, 0, 0, 0, 0, 0], "Ni from the precursor alone, with no sink for its carbon": [0, 0, 0, 0, 0, 0, 0], "Ni from the precursor alone, if its residues can form solids, and its carbon graphite, with no barrier": [0, 0, 0, 0, 0, 0, 0], "C left in broken ligands by its first dose": [0, 0, 0, 0, 0, 0, 0], "at_400_°C_where_the_cycles_give_no_growth": {"left_on_each_nm2": {"I*": 2.5}}}, "rev-vdW-DF2, if every adsorbate crowds every other": {"50 to 125 °C": "no growth of Ni", "150 to 300 °C": "no growth of Ni, with solid C favoured", "325 to 375 °C": "no growth of Ni", "400 to 650 °C": "self-limited growth"}, "rev-vdW-DF2, if a metal atom can join or leave the film with one halogen, as at a kink": {"50 to 75 °C": "no growth of Ni", "100 to 200 °C": "no growth of Ni, with solid C favoured", "225 to 250 °C": "no growth of Ni", "275 to 650 °C": "self-limited growth"}}, "one_simulated_cycle": {"about": "Cycle 3 of rev-vdW-DF2's simulation at 350 °C, on each nm². Only the largest amounts are given.", "doses": [{"dose": "Ni(Me-amd)2", "gases_given_off_less_taken_up": {"H2(g)": 13, "HCN(g)": 7.3, "Ni(Me-amd)2(g)": -1.9}, "left_after_its_purge": {"I*": 4.7, "C2*": 3.4, "CHC*": 0.2, "C*": 0.1, "CN*": 0.07}}, {"dose": "CH3CH2I", "gases_given_off_less_taken_up": {"H2(g)": 3.0, "CH3CH2I(g)": -1.7, "I2(g)": 0.79, "C2H4(g)": 0.54, "HCN(g)": 0.13, "C2H2(g)": 0.11, "HI(g)": 0.054}, "left_after_its_purge": {"I*": 4.8, "C2*": 4.6, "CHC*": 0.11, "C*": 0.069}}, {"dose": "H2", "gases_given_off_less_taken_up": {"H2(g)": -13, "CH4(g)": 3.7, "C2H4(g)": 2.9, "HI(g)": 0.039}, "left_after_its_purge": {"I*": 4.7}}]}, "simulated_window_up_to_400_°C": {"rev-vdW-DF2": "275 to 400 °C", "r²SCAN+rVV10": "300 to 400 °C", "optB88-vdW": "300 to 400 °C", "RPBE": "none", "agreement": "The functionals disagree on whether there is one.", "rev-vdW-DF2, if every adsorbate crowds every other": "400 °C", "rev-vdW-DF2, if the steps whose tops weren't found have no barrier": "275 to 400 °C", "rev-vdW-DF2, if a metal atom can join or leave the film with one halogen, as at a kink": "275 to 400 °C", "what the precursor's own deposition leaves of each window if its carbon can also become graphite with no barrier": {"rev-vdW-DF2": "275 °C", "r²SCAN+rVV10": "none", "optB88-vdW": "none"}, "caveat": "Within rev-vdW-DF2's window, a long dose of the precursor by itself favours solid C. It might go on decomposing on that solid, which the model can't show, so a real window may end far lower.", "solids_within_a_cycle": "At 350 °C rev-vdW-DF2 favours solid C after Ni(Me-amd)2, by 0.99 eV an atom; and C after CH3CH2I, by 1.13 eV an atom. The model keeps such atoms on top, for another dose to remove, so a real film may be less pure, or that solid."}}